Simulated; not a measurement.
{"formula": "Tl4Bi3SbSe8", "space_group": "R-3m", "property": "orbital make-up of the electronic states", "method": {"name": "r²SCAN+rVV10, with Löwdin's projections of the states", "program": "our DFT code", "known_error": "In our tests on 61 crystals, our DFT code and VASP agreed within 0.05 eV on a centre and 1 point on a share nine times in ten, but another choice of orbitals often changes a share by 10 to 60% of itself, and typically moves a centre by 0.1 eV, or by 0.3 for an early metal's d and 0.7 for a metal's p."}, "notes": ["Our DFT code projects the states on free atoms' orbitals, made orthogonal by Löwdin's method, and our own script averages over energy, so counts and shares are approximate.", "A shell's centre is the mean energy of the middle 80% of its filled states, over all its element's atoms, and its marks are the means around their 10% and 90% points. Its count includes its share of the bonds, so a formally empty shell has one too.", "Energies are from the valence-band top, and states are counted down to −17 eV. A shell may have gaps between its marks, so its centre is a mean and needn't be a level. Weight in a distant band can pull a mark far out, and the centre too.", "The shares of the highest filled and the lowest empty state are means over any states that are degenerate with them. Those within 0.3 eV can differ, since a flatter band nearby can outweigh that state.", "The rest of the states lies in shells that aren't named, such as most elements' outer s, or in no orbital, as between the atoms.", "These states are calculated without spin–orbit coupling, which would split Bi 6p, Sb 5p, Se 4p and Tl 6p, and could mix or swap the make-up of the band edges.", "The remaining notes are on the crystal's structure and ground state.", "The ground state's two gaps alone don't show whether spin–orbit coupling has inverted the bands.", "Without spin–orbit coupling, the gap in r²SCAN+rVV10 of a compound of Pb, Bi or Po can be far wider than the real one, as it is in PbTe and Bi₂Te₃."], "structure": {"cell": {"a": 8.456, "c": 22.604}, "sites": [["Tl", "3a", 0, 0, 0], ["Tl", "9e", 0.5, 0, 0], ["Bi", "9d", 0.5, 0, 0.5], ["Sb", "3b", 0, 0, 0.5], ["Se", "6c", 0, 0, 0.2398], ["Se", "18h", 0.1642, 0.8358, 0.5723]], "relaxed_in": "r²SCAN+rVV10", "starting_structure": "a calculated one from the Alexandria database"}, "values": {"filled_shells": {"Tl 6s": {"electrons_per_atom": 1.9, "centre_eV": -5.1, "lower_mark_eV": -6.3, "upper_mark_eV": -1.3}, "Tl 6p": {"electrons_per_atom": 1.0, "centre_eV": null, "lower_mark_eV": null, "upper_mark_eV": -1.5}, "Bi 6s": {"electrons_per_atom": 2.0, "centre_eV": -10.76, "lower_mark_eV": -14.1, "upper_mark_eV": -4.1}, "Bi 6p": {"electrons_per_atom": 2.3, "centre_eV": null, "lower_mark_eV": null, "upper_mark_eV": -2.3}, "Sb 5s": {"electrons_per_atom": 1.9, "centre_eV": -8.57, "lower_mark_eV": -12.4, "upper_mark_eV": -1.2}, "Sb 5p": {"electrons_per_atom": 2.4, "centre_eV": null, "lower_mark_eV": null, "upper_mark_eV": -2.5}, "Se 4p": {"electrons_per_atom": 4.5, "centre_eV": -2.81, "lower_mark_eV": -5.8, "upper_mark_eV": -1.1}}, "shares_within_0.3_eV_of_the_valence_band_top_percent": {"Se 4p": 59, "Tl 6s": 15, "Sb 5s": 10, "Sb 5p": 4, "Tl 6p": 4, "Bi 6p": 3, "Bi 6s": 2, "the rest": 4}, "shares_within_0.3_eV_of_the_conduction_band_bottom_percent": {"Bi 6p": 31, "Tl 6p": 23, "Sb 5p": 14, "Se 4p": 10, "Tl 6s": 1, "the rest": 19}, "shares_of_the_highest_filled_state_percent": {"Se 4p": 65, "Tl 6s": 18, "Sb 5s": 11, "Bi 6s": 2, "the rest": 3}, "shares_of_the_lowest_empty_state_percent": {"Bi 6p": 40, "Sb 5p": 18, "Tl 6p": 16, "Se 4p": 2, "the rest": 23}}, "ground_state": {"method": "r²SCAN+rVV10", "program": "our DFT code", "energy_above_hull_meV_per_atom": 2, "magnetic_order": "none"}, "notes_on_the_results": {"notes": ["Part of Tl 6p lies far down, among the s bands, which pull its lower mark down to −13.6 eV, and can pull its centre too, which comes out at −4.98 eV, so neither is given as a value.", "Part of Bi 6p lies far down, among the s bands, which pull its lower mark down to −11.1 eV, and can pull its centre too, which comes out at −4.31 eV, so neither is given as a value.", "Part of Sb 5p lies far down, among the s bands, which pull its lower mark down to −10.7 eV, and can pull its centre too, which comes out at −4.35 eV, so neither is given as a value."]}, "run_times": {"this_property": ["Our DFT code, r²SCAN+rVV10 single point with density of states (16 atoms, 5×5×5 k-mesh, 8×8×8 k-mesh for the density of states): 61 s on 16 vCPUs (Intel Xeon)."]}}